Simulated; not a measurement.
{"formula": "Gd2CuGa3", "space_group": "P3m1", "property": "Mössbauer parameters", "of": {"nucleus": "155Gd"}, "method": {"name": "r²SCAN", "program": "dft", "known_error": "In our tests its isomer shifts missed 17 measured ones by 0.02 mm/s on average, of a range of 0.7."}, "notes": ["The parameters are for atoms at rest. Velocities are for the γ ray of 86.5 keV. The coupling is eQVzz, for the ground level's tabulated quadrupole moment Q of +1270 mb (Stone, IAEA, INDC(NDS)-0833, 2021). A site's number counts its element's sites in the structure's order.", "The isomer shift is against a source in SmPd₃, from the density at the nucleus by a straight line that is fitted to the measured shifts of 17 sites. Thirteen of those sites are in closely related silicides, and none is in an oxide. In our tests on three metals, Vzz was 0.4 to 1.6 times the measured one.", "Spin–orbit coupling is left out, which can move the gradients at and beside Gd. In our tests it moved some heavy elements' by next to nothing, and Bi's in Bi₂Se₃ by over half.", "The gradients are those of the magnetic state, whose order, uneven filling of the orbitals or slight distortion can give a site a gradient or an asymmetry that the structure's symmetry forbids.", "The remaining notes are on the crystal's structure and ground state.", "r²SCAN can choose the wrong magnetic order in a metal."], "caution": "The crystal's structure or ground state is in some doubt; see the notes after the results.", "structure": {"cell": {"a": 4.359, "c": 7.366}, "sites": [["Gd", "1a", 0, 0, 0], ["Gd", "1a", 0, 0, 0.4685], ["Cu", "1b", "1/3", "2/3", 0.2031], ["Ga", "1b", "1/3", "2/3", 0.7762], ["Ga", "1c", "2/3", "1/3", 0.2508], ["Ga", "1c", "2/3", "1/3", 0.6901]], "relaxed_in": "r²SCAN", "starting_structure": "a calculated one, made by putting other elements into a structure from the Materials Project or the Crystallography Open Database and relaxing it with the learned potential PET-OMat"}, "values": {"sites": {"Gd1": {"isomer_shift_mm_per_s": 0.44, "quadrupole_coupling_mm_per_s": -0.64, "Vzz_1e21_V_per_m2": -1.45, "asymmetry": 0.02, "Vzz_axis": "along c"}, "Gd2": {"isomer_shift_mm_per_s": 0.46, "quadrupole_coupling_mm_per_s": -1.33, "Vzz_1e21_V_per_m2": -3.02, "asymmetry": 0.0, "Vzz_axis": "along c"}}, "mean_isomer_shift_mm_per_s": 0.45}, "ground_state": {"method": "r²SCAN", "program": "dft", "energy_above_hull_meV_per_atom": 6, "magnetic_order": "antiferromagnetic"}, "notes_on_the_results": {"notes": ["No hyperfine field is given, since in our tests at Eu and Gd its contact part was 3 to 8 times the whole measured field.", "The remaining notes are on the crystal's structure and ground state.", "Another structure of this formula, one built by analogy with a form of Ho₂NiGa₃, in space group Cm, lies 6 meV per atom below the crystal."]}, "run_times": {"this_property": ["r²SCAN single point with electric field gradients, 2 runs (12 atoms, spin-polarised): 82 s (400 k-points) and 2.2 min (720 k-points) on 16 vCPUs (Intel Xeon)."]}}